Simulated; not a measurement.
{"formula": "La5Bi4Sb", "space_group": "I4/m", "property": "Mössbauer parameters", "of": {"nucleus": "121Sb"}, "method": {"name": "r²SCAN+rVV10", "program": "dft", "known_error": "In our tests its isomer shifts missed 16 measured ones by 0.5 mm/s on average, and its quadrupole couplings missed 83 measured ones of various elements, three of them Sb's, by 10% in the median."}, "notes": ["The parameters are for atoms at rest. Velocities are for the γ ray of 37.13 keV. The coupling is eQVzz, for the ground level's tabulated quadrupole moment Q of −543 mb (Stone, IAEA, INDC(NDS)-0833, 2021).", "The isomer shift is against InSb, from the density at the nucleus by a straight line that is fitted to the measured shifts of 16 sites. In our tests that line put InSb itself at +0.47 mm/s, and not at zero. How well it ranks similar crystals hasn't been tested.", "Spin–orbit coupling is left out, which can move the gradients at and beside Bi and Sb. In our tests it moved some heavy elements' by next to nothing, and Bi's in Bi₂Se₃ by over half."], "values": {"sites": {"Sb": {"isomer_shift_mm_per_s": 1.08, "quadrupole_coupling_mm_per_s": -0.33, "Vzz_1e21_V_per_m2": 0.76, "asymmetry": 0, "Vzz_axis": "along c (towards a neighbouring La)"}}}, "structure": {"cell": {"a": 10.445, "c": 6.606}, "sites": [["La", "2a", 0, 0, 0], ["La", "8h", 0.2026, 0.4008, 0], ["Bi", "8h", 0.0992, 0.6998, 0], ["Sb", "2b", 0, 0, 0.5]], "relaxed_in": "r²SCAN+rVV10", "starting_structure": "a calculated one from the Alexandria database"}, "ground_state": {"method": "r²SCAN+rVV10", "program": "dft", "energy_above_hull_meV_per_atom": 1, "magnetic_order": "none"}, "notes_on_the_results": {"notes": ["By Löwdin's projections, Sb's valence shell holds 1.56 s and 3.94 p electrons, of which the p orbital along the axis of Vzz holds 1.31 electrons, and the two across it 1.31 each on average. These counts move charge from anions to cations, so they compare only between sites with like neighbours, and to about 0.03 electron. In our tests an imbalance of under 0.2 electron followed the gradient poorly. In a few test crystals an s electron was worth about −19 mm/s of shift, and a p electron +1.", "The remaining notes are on the crystal's structure and ground state.", "Spin–orbit coupling takes the ground state's density of states at the Fermi level from 0.07 to 0.16 per eV per atom."]}, "run_times": {"this_property": ["r²SCAN+rVV10 single point with electric field gradients, 2 runs (10 atoms): 18 s (648 k-points) and 31 s (1,215 k-points) on 16 vCPUs (AMD EPYC).", "r²SCAN+rVV10 single point (10 atoms, 256 k-points): 17 s on 16 vCPUs (AMD EPYC).", "Together these used 18 vCPU-minutes."]}}